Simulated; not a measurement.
{"formula": "AgGa(IO3)4", "space_group": "P-1", "property": "band gap", "method": {"name": "HSE06, without phonons or spin–orbit coupling, but for the values that name the coupling", "program": "dft", "known_error": "In our tests on crystals other than halides to which it gave 4 to 6 eV, HSE06 missed 14 measured band gaps by 0.4 eV on average, nearly always too narrow, and 28 edges of absorption by as much, either way."}, "notes": ["HSE06's band edges were sought on its k-mesh, at points where the ground state's bands lie at or near their edges, and where its own levels pointed to a narrower gap. So a place that symmetry doesn't fix is usually taken from those bands, and is only rough.", "The change that spin–orbit coupling makes to the gap is from HSE06 made self-consistent with it.", "HSE06's band edges weren't searched for again with the coupling, so its gap with that may really be narrower.", "Coordinates of k are in the reciprocal axes of the conventional cell."], "caution": "The crystal's structure or ground state is in some doubt; see the notes after the results.", "structure": {"cell": {"a": 7.045, "b": 7.531, "c": 9.973, "alpha": 87.41, "beta": 78.02, "gamma": 79.03}, "sites": [["Ag", "2i", 0.1013, 0.3585, 0.0753], ["Ga", "2i", 0.4218, 0.4919, 0.7771], ["I", "2i", 0.1595, 0.1854, 0.7433], ["I", "2i", 0.2391, 0.7269, 0.4888], ["I", "2i", 0.2916, 0.2241, 0.3527], ["I", "2i", 0.3478, 0.8376, 0.0115], ["O", "2i", 0.0643, 0.2109, 0.2986], ["O", "2i", 0.0954, 0.783, 0.2708], ["O", "2i", 0.1182, 0.1079, 0.9217], ["O", "2i", 0.1633, 0.4208, 0.79], ["O", "2i", 0.1859, 0.3466, 0.5123], ["O", "2i", 0.218, 0.966, 0.5121], ["O", "2i", 0.2651, 0.6843, 0.9069], ["O", "2i", 0.3304, 0.4252, 0.2417], ["O", "2i", 0.3831, 0.6631, 0.6238], ["O", "2i", 0.4559, 0.3306, 0.9345], ["O", "2i", 0.4588, 0.7121, 0.3485], ["O", "2i", 0.4796, 0.0708, 0.1249]], "relaxed_in": "r²SCAN+rVV10", "starting_structure": "a measured one from the Crystallography Open Database"}, "values": {"band_gap_eV": 4.27, "gap_type": "direct", "valence_top_at": "near k = (0.45, 0.05, 0.51)", "conduction_bottom_at": "near k = (0.45, 0.05, 0.51)", "least_direct_gap_eV": 4.27, "band_gap_with_spin_orbit_eV": 4.15, "least_direct_gap_with_spin_orbit_eV": 4.15}, "ground_state": {"method": "r²SCAN+rVV10", "program": "dft", "energy_above_hull_meV_per_atom": 0, "band_gap_eV": 3.12, "band_gap_with_spin_orbit_eV": 3.01, "magnetic_order": "none"}, "notes_on_the_results": {"notes": ["The remaining notes are on the crystal's structure and ground state.", "The ground state's band edges weren't searched for again with spin–orbit coupling, so its gap with that may be too wide."]}, "run_times": {"this_property": ["HSE06 single point with band energies, 2 runs (36 atoms, 12 k-points): 38 s (bands at 2 k-points) and 52 s (bands at 9 k-points) on 16 vCPUs (AMD EPYC).", "HSE06+SOC single point with band energies (36 atoms, 12 k-points, bands at 2 k-points): 2.9 min on 32 vCPUs (AMD EPYC).", "Together these used 2.0 vCPU-hours."]}}